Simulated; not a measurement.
{"formula": "Cs2PdI2Cl4", "space_group": "I4/mmm", "property": "band gap under pressure", "method": {"name": "r²SCAN+rVV10, from cells of slightly less and more volume with the shape and atoms relaxed, at 0 K", "program": "dft", "known_error": "In our tests of r²SCAN on nine mostly stiff crystals without moments, the gap's dE/d ln V was on average 1.0 eV from the measured one and its dE/dP 7 meV per GPa, though a soft crystal's error per GPa can be many times that."}, "notes": ["The slopes leave out spin–orbit coupling, which can change them.", "The remaining notes are on the crystal's structure and ground state.", "With spin–orbit coupling a gap in r²SCAN+rVV10 is usually too narrow, so it needn't be nearer the real one than the gap without."], "caution": "The crystal's structure or ground state is in some doubt; see the notes after the results.", "values": {"gap_slope_with_pressure_meV_per_GPa": -129, "gap_slope_with_log_volume_eV": 2.57, "least_direct_gap_slope_with_log_volume_eV": 1.74, "hydrostatic_bulk_modulus_GPa": 19.9}, "structure": {"cell": {"a": 8.082, "c": 8.817}, "sites": [["Cs", "4d", 0, 0.5, 0.25], ["Pd", "2a", 0, 0, 0], ["I", "4e", 0, 0, 0.3391], ["Cl", "8h", 0.2026, 0.2026, 0]], "relaxed_in": "r²SCAN+rVV10", "starting_structure": "a measured one from the Crystallography Open Database"}, "ground_state": {"method": "r²SCAN+rVV10", "program": "dft", "energy_above_hull_meV_per_atom": 0, "band_gap_eV": 0.89, "band_gap_with_spin_orbit_eV": 0.66, "magnetic_order": "none"}, "notes_on_the_results": {"notes": ["With 2% less and more volume (steps of 0.02 in ln V), and the shape and atoms relaxed, the pressure changes by +0.42 and −0.37 GPa, which is a bulk modulus of 19.9 GPa. Each 1% of volume changes a by 0.36% and c by 0.27%.", "The r²SCAN+rVV10 gap changes by −52 meV when squeezed and by +50 meV when stretched, so dE/d ln V is 2.57 eV and dE/dP is −129.1 meV per GPa.", "The least direct gap changes by −35 meV when squeezed and by +34 meV when stretched, so its dE/d ln V is 1.74 eV and its dE/dP is −87.5 meV per GPa.", "The remaining notes are on the crystal's structure and ground state.", "In our tests on compounds of Rh, Ir, Pd, Pt or Au with oxygen or a halogen, so narrow a gap in r²SCAN+rVV10 was typically 45 to 65% narrower than HSE06's, which may itself be too wide."]}, "run_times": {"this_property": ["r²SCAN+rVV10 relaxation in a fixed cell, 5 runs (9 atoms, 5×5×5 k-mesh): from 4 s (1 step) to 17 s (4 steps) on 16 vCPUs (AMD EPYC), summing to 50 s.", "r²SCAN+rVV10 single point with band energies, 3 runs (9 atoms, bands at 14 k-points): from 11 s (5×5×5 k-mesh) to 11 s (72 k-points) on 4 vCPUs (AMD EPYC), summing to 33 s.", "Together these used 16 vCPU-minutes."]}}